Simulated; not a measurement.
{"material": "amorphous SiO₂/largely crystalline HfO₂ with an oxide layer of 50% Be and 50% In", "family": "dipole layers between amorphous silica and largely crystalline hafnia", "design": {"dopant": "Be", "codopant": "In", "share": 50}, "added_cations_1e14_per_cm2": {"Be": 3.63, "In": 3.63}, "method": "Learned potentials made this structure. NEP89 quenched the two films, and PET-MAD relaxed them, and then, with every mass set to 25 u, melted the middle of the stack at 5000 K, held it at 3200 K for 4.5 ps, cooled it to 1400 K in 9 ps and then to 100 K, and relaxed it. r²SCAN at 500 eV (PAW, Γ point, dipole correction) then relaxed it for up to 12 steps, towards 0.12 eV/Å. Atoms tagged 0 stayed where the potentials put them, and those tagged 2 moved as one body. The undoped stacks' and crystalline oxides' values were calculated beforehand in the DFT code, with the same PAW files. A threshold shift is the vacuum step of a blank, which is the same stack with a layer of HfO₂, less this stack's.", "check_against_measurements": "This method missed its check: for six elements, differences between mean shifts were 0.32 V off, where 0.25 was allowed and predicting no change gives 0.44. That supports a large change's direction, and not its size. The other quantities are unchecked. No measured shift was compared for Be. No measured shift was compared for In.", "limits": "There is no silicon channel, gate metal or fixed charge, and the layer was put at the interface by hand. The potentials have no explicit long-range electrostatics. PET-MAD's energies favour large dipoles more than r²SCAN's do, so it probably exaggerates differences between layers. The slab's free faces can set its gap. The melt's height is fixed by an assumed volume for each oxide, which the added thickness mostly repeats.", "note": "This is one small glass. Its step scatters from glass to glass by 0.6 to 1.2 V, depending on the layer, so only the mean of many is a prediction. A state's shares are as the DFT code divides it among the atoms, and another division would give other shares.", "zero_of_the_shifts": "The blank only adds HfO₂ to HfO₂, which should shift nothing, yet its vacuum step lies 0.26 ± 0.05 V from that of the stack with no layer, for an unknown cause. So the zero of these shifts is unsure by about that much, and those from the blank were mostly more negative than the measured ones. This layer's mean shift is negative from the blank and positive from the stack with no layer, so the calculation doesn't show which way it moves a threshold.", "threshold_shift_of_all_cells_V": {"mean": -0.078, "standard_error": 0.077, "cells": 125, "mean_from_the_stack_with_no_layer": 0.182}, "r2SCAN": {"vacuum_step_hafnia_less_silica_eV": -1.341, "slab_gap_eV": 3.228, "highest_filled_state_shares": {"Si": 0.0, "O": 0.94, "Hf": 0.05, "Be": 0.0, "In": 0.01}, "lowest_empty_state_shares": {"Si": 0.0, "O": 0.53, "Hf": 0.11, "Be": 0.01, "In": 0.35}, "threshold_shift_V": -0.352, "largest_force_left_eV_per_angstrom": 0.225, "dopants": {"Be": {"effective_coordination_number": 3.57, "oxygen_bond_angstrom": 1.624, "share_of_its_oxygens_on_Si": 0.43, "share_of_its_oxygens_on_Hf": 0.79}, "In": {"effective_coordination_number": 4.57, "oxygen_bond_angstrom": 2.142, "share_of_its_oxygens_on_Si": 0.39, "share_of_its_oxygens_on_Hf": 0.72}}, "Si_O_Si_bridges": 39, "oxygens_on_one_Si": 18, "O_O_bonds": 0}, "structure_from_the_learned_potentials": {"cell_angstrom": [10.5, 10.5, 28.0], "elements": "Si O O O O O Si O O O O O Si Si O Si O O O Si O O O Si O Si Si Si O O Si Si O Si Si Si O O O Si Si O Si O O Si O O O O O Si O Si O O O O Si O Si O Si O O O O O O O O O O O O O O O Hf Hf O O O O O Hf Hf Hf Hf O O O O O O O Hf O Hf Hf O Hf O Hf Hf O O O O O Hf O O O O O O Hf O O O Hf O O Hf Hf O Hf O O Hf O Hf Hf O Hf O O O O O O Hf Hf O O O Be O O In O Be O Be In O Be O In O In", "tags": "110111110011111110000100100001110110001000001000001010101010001011100111111222121221212111212211212222212221112112122112121111122212212211122211111111111111111111", "positions_angstrom": [[0.186, 0.93, 11.261], [1.115, 8.478, 13.222], [5.498, 1.942, 7.667], [6.962, 7.198, 11.08], [10.362, 9.868, 10.904], [2.912, 7.58, 10.404], [2.333, 6.489, 9.367], [5.292, 3.908, 17.885], [8.62, 5.064, 6.568], [3.021, 6.167, 7.874], [4.152, 0.884, 12.322], [10.349, 1.915, 10.024], [6.494, 8.727, 10.819], [0.406, 3.676, 14.022], [4.506, 5.77, 14.97], [0.411, 6.476, 15.417], [9.484, 7.551, 11.059], [2.45, 4.68, 5.665], [6.457, 4.384, 7.896], [3.416, 8.642, 6.129], [3.221, 0.674, 7.307], [8.272, 5.91, 9.141], [1.993, 8.897, 6.925], [6.089, 3.212, 6.845], [3.134, 5.209, 12.833], [8.752, 9.887, 7.19], [2.376, 6.126, 6.359], [6.188, 8.374, 7.68], [5.011, 3.895, 5.842], [3.849, 1.344, 9.723], [4.443, 4.716, 13.697], [3.246, 1.576, 11.21], [9.232, 0.253, 5.89], [8.341, 6.403, 10.718], [2.258, 4.382, 11.729], [0.744, 7.982, 7.451], [3.233, 3.182, 7.66], [9.786, 8.64, 7.362], [0.937, 7.34, 8.948], [7.53, 5.58, 7.684], [8.826, 3.444, 6.469], [0.48, 1.343, 7.508], [0.002, 1.269, 5.948], [3.533, 9.895, 5.098], [1.935, 5.207, 10.335], [3.462, 3.5, 6.061], [7.404, 2.807, 5.998], [4.726, 8.61, 7.062], [8.807, 0.345, 8.509], [3.287, 2.171, 5.154], [10.452, 6.052, 16.934], [3.953, 1.818, 8.209], [9.862, 7.657, 14.941], [2.821, 0.724, 5.701], [3.234, 3.17, 11.326], [9.991, 2.781, 5.541], [1.198, 2.597, 14.917], [9.069, 2.975, 8.011], [10.449, 9.077, 14.139], [6.768, 6.92, 7.262], [9.789, 1.638, 8.568], [0.836, 6.633, 6.521], [4.769, 10.009, 12.928], [7.237, 9.408, 7.016], [7.656, 9.773, 11.311], [1.79, 0.935, 11.433], [9.305, 3.429, 14.249], [3.229, 7.18, 5.448], [1.272, 0.677, 5.187], [0.939, 3.775, 12.46], [8.493, 5.188, 11.781], [6.126, 8.754, 9.24], [3.679, 7.502, 17.243], [6.404, 6.677, 17.758], [10.137, 0.127, 17.862], [10.174, 5.416, 22.853], [2.117, 5.421, 22.892], [7.685, 3.673, 21.084], [5.827, 1.915, 14.934], [0.969, 0.166, 22.472], [4.83, 0.952, 16.35], [10.211, 3.665, 20.895], [2.118, 8.915, 22.892], [7.062, 3.447, 15.626], [4.918, 5.427, 22.834], [4.627, 0.293, 18.188], [3.549, 8.92, 21.357], [0.739, 1.338, 16.419], [1.302, 9.972, 18.914], [6.596, 0.994, 18.387], [4.92, 1.927, 22.835], [3.642, 5.707, 19.2], [10.211, 7.167, 20.896], [4.96, 7.172, 20.875], [1.326, 2.481, 18.199], [8.084, 8.49, 16.623], [8.802, 5.423, 21.38], [3.527, 9.132, 19.261], [8.801, 1.923, 21.379], [0.969, 7.168, 22.474], [7.687, 7.175, 21.084], [6.21, 0.175, 22.467], [4.918, 8.924, 22.831], [3.908, 7.712, 15.193], [0.97, 3.667, 22.474], [2.431, 0.167, 21.074], [4.959, 3.67, 20.879], [9.109, 9.368, 13.253], [0.304, 10.266, 15.156], [1.233, 4.935, 18.97], [6.211, 3.674, 22.467], [2.76, 4.673, 16.868], [5.691, 8.143, 15.632], [7.358, 5.425, 22.897], [9.646, 2.728, 16.788], [2.433, 3.67, 21.077], [10.174, 8.923, 22.851], [8.039, 0.725, 13.236], [3.777, 9.175, 13.863], [2.12, 1.916, 22.892], [7.719, 6.041, 15.016], [6.211, 7.175, 22.464], [8.699, 2.28, 19.281], [5.816, 4.972, 12.923], [3.053, 3.725, 18.51], [10.151, 3.62, 18.609], [0.969, 8.082, 18.515], [3.55, 1.92, 21.36], [7.361, 1.926, 22.902], [7.683, 0.176, 21.085], [7.663, 4.495, 13.424], [7.358, 8.926, 22.898], [3.549, 5.422, 21.359], [2.03, 6.346, 17.701], [2.43, 7.17, 21.072], [8.801, 8.926, 21.378], [8.657, 8.884, 19.263], [6.05, 0.119, 13.75], [3.818, 1.88, 19.202], [4.958, 0.173, 20.878], [10.178, 1.917, 22.848], [10.209, 0.163, 20.893], [4.89, 7.435, 18.806], [8.116, 10.165, 17.877], [0.542, 5.254, 14.433], [5.192, 9.065, 11.693], [5.978, 9.117, 18.122], [8.318, 7.416, 15.43], [1.845, 7.156, 15.685], [9.774, 1.372, 12.488], [9.552, 7.107, 18.644], [8.874, 5.245, 19.185], [9.072, 9.072, 11.56], [4.455, 3.226, 14.338], [8.575, 2.688, 15.588], [6.688, 2.995, 19.034], [2.285, 0.177, 17.414], [6.534, 8.131, 16.898], [7.071, 2.504, 13.113], [6.132, 5.202, 16.339], [8.005, 1.146, 15.232], [1.118, 8.21, 11.212]]}, "structure_after_r2SCAN": {"cell_angstrom": [10.5, 10.5, 28.0], "elements": "Si O O O O O Si O O O O O Si Si O Si O O O Si O O O Si O Si Si Si O O Si Si O Si Si Si O O O Si Si O Si O O Si O O O O O Si O Si O O O O Si O Si O Si O O O O O O O O O O O O O O O Hf Hf O O O O O Hf Hf Hf Hf O O O O O O O Hf O Hf Hf O Hf O Hf Hf O O O O O Hf O O O O O O Hf O O O Hf O O Hf Hf O Hf O O Hf O Hf Hf O Hf O O O O O O Hf Hf O O O Be O O In O Be O Be In O Be O In O In", "tags": "110111110011111110000100100001110110001000001000001010101010001011100111111222121221212111212211212222212221112112122112121111122212212211122211111111111111111111", "positions_angstrom": [[0.228, 0.888, 11.22], [1.257, 8.516, 13.072], [5.498, 1.942, 7.667], [7.01, 7.16, 11.08], [10.37, 9.848, 10.811], [2.97, 7.529, 10.379], [2.36, 6.478, 9.337], [5.414, 4.079, 17.584], [8.62, 5.064, 6.568], [3.021, 6.167, 7.874], [4.251, 0.903, 12.267], [10.391, 1.905, 10.01], [6.52, 8.682, 10.823], [0.436, 3.609, 13.767], [4.604, 5.752, 14.676], [0.563, 6.355, 15.204], [9.523, 7.53, 11.025], [2.45, 4.68, 5.665], [6.457, 4.384, 7.896], [3.416, 8.642, 6.129], [3.221, 0.674, 7.307], [8.306, 5.93, 9.096], [1.993, 8.897, 6.925], [6.089, 3.212, 6.845], [3.134, 5.161, 12.637], [8.752, 9.887, 7.19], [2.376, 6.126, 6.359], [6.188, 8.374, 7.68], [5.011, 3.895, 5.842], [3.88, 1.248, 9.69], [4.464, 4.667, 13.457], [3.279, 1.522, 11.164], [9.232, 0.253, 5.89], [8.393, 6.389, 10.666], [2.254, 4.326, 11.551], [0.744, 7.982, 7.451], [3.233, 3.182, 7.66], [9.786, 8.64, 7.362], [0.964, 7.363, 8.95], [7.53, 5.58, 7.684], [8.826, 3.444, 6.469], [0.48, 1.343, 7.508], [0.002, 1.269, 5.948], [3.533, 9.895, 5.098], [1.922, 5.157, 10.187], [3.462, 3.5, 6.061], [7.404, 2.807, 5.998], [4.726, 8.61, 7.062], [8.807, 0.345, 8.509], [3.287, 2.171, 5.154], [10.552, 5.914, 16.699], [3.953, 1.818, 8.209], [10.03, 7.544, 14.717], [2.821, 0.724, 5.701], [3.246, 3.119, 11.186], [9.991, 2.781, 5.541], [1.306, 2.556, 14.596], [9.069, 2.975, 8.011], [10.599, 9.036, 14.041], [6.768, 6.92, 7.262], [9.789, 1.638, 8.568], [0.836, 6.633, 6.521], [4.811, 10.014, 12.895], [7.237, 9.408, 7.016], [7.682, 9.727, 11.333], [1.834, 0.863, 11.41], [9.341, 3.36, 14.021], [3.229, 7.18, 5.448], [1.272, 0.677, 5.187], [0.907, 3.704, 12.196], [8.577, 5.115, 11.639], [6.148, 8.728, 9.249], [3.816, 7.659, 16.974], [6.66, 6.776, 17.512], [10.033, 0.446, 17.458], [10.375, 5.647, 22.533], [2.318, 5.652, 22.572], [7.886, 3.904, 20.764], [5.795, 1.958, 14.765], [1.17, 0.397, 22.153], [4.783, 1.021, 16.172], [10.412, 3.896, 20.576], [2.319, 9.146, 22.572], [7.112, 3.453, 15.406], [5.119, 5.658, 22.514], [4.693, 0.446, 18.05], [3.75, 9.151, 21.038], [0.871, 1.471, 16.226], [0.819, 10.049, 18.645], [6.681, 1.205, 18.124], [5.121, 2.158, 22.516], [3.838, 5.928, 18.903], [10.412, 7.398, 20.576], [5.161, 7.403, 20.556], [1.465, 2.778, 17.798], [8.292, 8.388, 16.304], [9.003, 5.654, 21.06], [3.934, 9.229, 18.978], [9.002, 2.154, 21.06], [1.17, 7.399, 22.155], [7.888, 7.406, 20.765], [6.411, 0.406, 22.148], [5.12, 9.156, 22.512], [4.011, 7.688, 14.977], [1.171, 3.898, 22.155], [2.632, 0.398, 20.754], [5.16, 3.902, 20.56], [9.195, 9.282, 13.214], [0.435, 10.235, 15.035], [1.453, 5.136, 18.783], [6.412, 3.905, 22.147], [2.872, 4.914, 16.605], [5.879, 7.986, 15.287], [7.56, 5.656, 22.577], [9.773, 2.925, 16.49], [2.634, 3.902, 20.758], [10.375, 9.155, 22.532], [8.095, 0.592, 13.233], [3.775, 9.29, 13.858], [2.322, 2.148, 22.572], [7.826, 5.983, 14.686], [6.412, 7.406, 22.144], [8.868, 2.576, 18.962], [5.838, 4.797, 12.646], [3.183, 3.933, 18.211], [10.307, 3.947, 18.238], [0.854, 8.183, 18.048], [3.751, 2.151, 21.04], [7.562, 2.158, 22.582], [7.884, 0.408, 20.766], [7.689, 4.407, 13.227], [7.56, 9.157, 22.578], [3.75, 5.653, 21.04], [2.124, 6.566, 17.534], [2.631, 7.401, 20.753], [9.002, 9.157, 21.059], [8.923, 9.224, 18.884], [6.103, 0.074, 13.73], [3.957, 2.103, 18.913], [5.159, 0.404, 20.559], [10.38, 2.148, 22.529], [10.41, 0.395, 20.573], [5.093, 7.581, 18.503], [8.038, 10.429, 17.355], [0.645, 5.171, 14.176], [5.218, 9.007, 11.706], [6.219, 9.277, 17.636], [8.466, 7.35, 15.06], [1.947, 7.132, 15.444], [9.802, 1.28, 12.454], [9.306, 7.328, 18.028], [8.992, 5.492, 18.882], [9.12, 9.036, 11.523], [4.414, 3.202, 14.145], [8.642, 2.76, 15.426], [6.856, 3.223, 18.732], [2.159, 0.293, 17.458], [6.722, 8.146, 16.547], [7.13, 2.357, 13.047], [6.226, 5.32, 16.053], [8.06, 1.019, 15.328], [1.153, 8.221, 11.096]]}, "run_times": ["melt and quench of 2 cells with the learned potential PET-MAD, 64 runs (162 atoms): 2,107 to 5,176 s each on 4 vCPUs (AMD EPYC, Intel Xeon).", "r²SCAN relaxation, 128 runs (162 atoms): 114 to 849 s each on 16 vCPUs (AMD EPYC, Intel Xeon).", "HSE06 single point, 4 runs (162 atoms): 663 to 802 s each on 16 vCPUs (Intel Xeon)."]}